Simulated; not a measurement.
{"material": "amorphous Ti₀.₆Y₀.₄O₁.₈ on SiGe", "family": "amorphous insulators on silicon, germanium and other cubic channels", "design": {"channel": "SiGe", "host": "Ti", "guest": "Y", "share": 0.4, "nitrogen": 0}, "what": "one periodic stack of amorphous Ti₀.₆Y₀.₄O₁.₈ and SiGe(001), with two interfaces", "formula": "Ti24Y16Ge44O88Si44", "method": "A stack is periodic, with two abrupt interfaces on SiGe(001), and has no native oxide, interlayer, hydrogen or fixed charge. The insulator has just enough extra anions to take the electrons of the faces' cut bonds. The channel is an unstrained, ordered cell of eight atoms, and not a random alloy. The insulator was melted and quenched between the faces by the learned potential PET-MAD, with every mass set to 25 u, under restraints that keep the channel whole, its back bonds free of anions, the anions apart and the film unpolarised. Then r²SCAN relaxed it for up to about eight steps at one k-point, with the channel's inner planes held, and lined up the two sides by the potentials at their atoms. The insulator's edges are medians over 6 cells of the glass alone, which PET-MAD quenched and r²SCAN relaxed. They are from PBE0 with 1/ε∞ of exact exchange, in one snapshot of PET-MAD's zero-point and 300 K vibrations. The channel's edges are HSE06's at r²SCAN's lattice, with the valence edge raised as spin–orbit coupling raises r²SCAN's. The code is our DFT code, but for the channel's lattice and spin–orbit shift and the glass's ε∞, which are VASP's.", "check_against_measurements": {"summary": "This method failed its check, against internal photoemission from one group on 12 channels and photoemission from seven groups on silicon. Between channels, a change in the insulator's conduction edge over the channel's valence edge was 0.68 eV off (root mean square), where 0.5 was allowed and predicting no change gives 0.70. A change of insulator was 0.69 eV off for electrons, against 0.64, and 0.87 for holes, against 0.92. Without silica, both were about twice as far off as predicting no change. Against internal photoemission, the conduction edges of insulators other than silica lay 0.5 eV too low on silicon, on average, and 0.5 eV too high on germanium. Barriers for holes were 0.7 eV too high on average, and Al₂O₃'s and HfO₂'s on silicon 0.9 to 2.3 eV too high. Nine of the alloy channels weren't compared, SiGe among them. The channel's gap, which the barrier for electrons subtracts, is unchecked, as are the density, the permittivity and the bonds.", "properties": {}}, "caveats": ["The potential feels no long-range field, and it sets where the ions near the interface end up, and so the interface's dipole. Melting eight pairs again in r²SCAN moved their mean barriers by up to 0.7 eV, and the standard errors leave that out.", "A stack has a gap if r²SCAN gives it over 0.3 eV at its one k-point. The others are averaged in, and the mean is unsound if they are the majority.", "By our own rule, a cell is partly crystallised if its cations' strongest Bragg peak is over half a perfect crystal's. Glassy ones have 0.15 to 0.4 of it, and some lie between.", "The hybrid's gaps of these glasses can miss those of real films by about 2 eV either way. Silica's is 9.9 eV against a measured 8.9 (Afanas'ev and Stesmans, 2000)."], "this_stack": {"electron_barrier_ev": 1.352, "hole_barrier_ev": 2.849, "r2scan_gap_at_one_k_point_ev": 0.118}, "mean_of_all_stacks": {"electron_barrier_ev": 1.137, "hole_barrier_ev": 3.067, "percent_with_a_gap": 80.0}, "partly_crystallised": false, "strongest_bragg_peak_of_the_cations": 0.274, "mean_atom_of_the_channel_faces": {"bonds_to_insulator_anions": 1.938, "bonds_to_insulator_cations": 0.0, "bonds_along_the_face": 0.0, "share_with_under_four_bonds": 0.062}, "largest_force_left_ev_angstrom": 0.119, "quench_ps": 13.8, "structure_from_learned_potential": {"lattice_angstrom": [[11.106, 0.0, 0.0], [0.0, 11.106, 0.0], [0.0, 0.0, 30.003]], "sites_fractional": [["Si", 0.0296, 0.0075, 0.4681], ["Ge", 0.237, 0.2265, 0.4646], ["Si", 0.9837, 0.4871, 0.4622], ["Ge", 0.2585, 0.777, 0.4661], ["Si", 0.4795, 0.9837, 0.4628], ["Ge", 0.7744, 0.2783, 0.4646], ["Si", 0.5181, 0.523, 0.4672], ["Ge", 0.7466, 0.7286, 0.462], ["Si", 0.1192, 0.371, 0.4191], ["Ge", 0.3815, 0.1248, 0.4157], ["Si", 0.121, 0.8777, 0.415], ["Ge", 0.3754, 0.6257, 0.421], ["Si", 0.6207, 0.3803, 0.4194], ["Ge", 0.8854, 0.1222, 0.4224], ["Si", 0.6231, 0.8748, 0.4197], ["Ge", 0.8801, 0.6173, 0.4125], ["Si", 0.0025, 0.2467, 0.3717], ["Ge", 0.2484, 0.0021, 0.3697], ["Si", 0.0028, 0.7497, 0.3699], ["Ge", 0.2462, 0.4994, 0.3734], ["Si", 0.5051, 0.2526, 0.3716], ["Ge", 0.7492, 0.0021, 0.3739], ["Si", 0.5024, 0.7494, 0.3723], ["Ge", 0.743, 0.4986, 0.3693], ["Si", 0.1223, 0.125, 0.3239], ["Ge", 0.3778, 0.375, 0.3239], ["Si", 0.1223, 0.625, 0.3239], ["Ge", 0.3778, 0.875, 0.3239], ["Si", 0.6223, 0.125, 0.3239], ["Ge", 0.8778, 0.375, 0.3239], ["Si", 0.6223, 0.625, 0.3239], ["Ge", 0.8778, 0.875, 0.3239], ["Si", 0.0027, 0.0, 0.2776], ["Ge", 0.2472, 0.25, 0.2776], ["Si", 0.0027, 0.5, 0.2776], ["Ge", 0.2472, 0.75, 0.2776], ["Si", 0.5027, 0.0, 0.2776], ["Ge", 0.7472, 0.25, 0.2776], ["Si", 0.5027, 0.5, 0.2776], ["Ge", 0.7472, 0.75, 0.2776], ["Si", 0.1223, 0.375, 0.2314], ["Ge", 0.3778, 0.125, 0.2314], ["Si", 0.1223, 0.875, 0.2314], ["Ge", 0.3778, 0.625, 0.2314], ["Si", 0.6223, 0.375, 0.2314], ["Ge", 0.8778, 0.125, 0.2314], ["Si", 0.6223, 0.875, 0.2314], ["Ge", 0.8778, 0.625, 0.2314], ["Si", 0.0027, 0.25, 0.1851], ["Ge", 0.2472, 0.0, 0.1851], ["Si", 0.0027, 0.75, 0.1851], ["Ge", 0.2472, 0.5, 0.1851], ["Si", 0.5027, 0.25, 0.1851], ["Ge", 0.7472, 0.0, 0.1851], ["Si", 0.5027, 0.75, 0.1851], ["Ge", 0.7472, 0.5, 0.1851], ["Si", 0.1223, 0.125, 0.1388], ["Ge", 0.3778, 0.375, 0.1388], ["Si", 0.1223, 0.625, 0.1388], ["Ge", 0.3778, 0.875, 0.1388], ["Si", 0.6223, 0.125, 0.1388], ["Ge", 0.8778, 0.375, 0.1388], ["Si", 0.6223, 0.625, 0.1388], ["Ge", 0.8778, 0.875, 0.1388], ["Si", 0.0054, 0.9959, 0.0925], ["Ge", 0.2495, 0.2468, 0.0903], ["Si", 0.0022, 0.502, 0.0929], ["Ge", 0.2549, 0.7426, 0.0923], ["Si", 0.4956, 0.0061, 0.0915], ["Ge", 0.7452, 0.2507, 0.095], ["Si", 0.5037, 0.5014, 0.0904], ["Ge", 0.7471, 0.7487, 0.0899], ["Si", 0.1215, 0.3763, 0.0477], ["Ge", 0.3746, 0.1262, 0.0387], ["Si", 0.1244, 0.862, 0.0479], ["Ge", 0.3885, 0.6295, 0.041], ["Si", 0.6251, 0.371, 0.0467], ["Ge", 0.8723, 0.1225, 0.0517], ["Si", 0.6174, 0.8816, 0.0475], ["Ge", 0.8832, 0.6237, 0.0436], ["Si", 0.9831, 0.259, 0.0069], ["Ge", 0.2508, 0.9683, 0.9943], ["Si", 0.026, 0.7272, 0.9973], ["Ge", 0.2371, 0.5108, 0.9983], ["Si", 0.5303, 0.2359, 0.9968], ["Ge", 0.735, 0.0117, 0.9999], ["Si", 0.4886, 0.7846, 0.995], ["Ge", 0.7775, 0.4692, 0.9987], ["Y", 0.0013, 0.7348, 0.5382], ["O", 0.0145, 0.6059, 0.594], ["Y", 0.6168, 0.9651, 0.7846], ["O", 0.4841, 0.6435, 0.6132], ["O", 0.2803, 0.1148, 0.6257], ["O", 0.9631, 0.8518, 0.8265], ["O", 0.2471, 0.0216, 0.8252], ["O", 0.6681, 0.6104, 0.7531], ["O", 0.6266, 0.0358, 0.7136], ["O", 0.5979, 0.475, 0.8703], ["O", 0.7834, 0.3074, 0.8758], ["O", 0.8056, 0.7345, 0.5159], ["Ti", 0.1873, 0.026, 0.7683], ["O", 0.4745, 0.4755, 0.7921], ["O", 0.9257, 0.6801, 0.6948], ["Y", 0.4221, 0.3677, 0.8929], ["Y", 0.3587, 0.3852, 0.5649], ["Ti", 0.7644, 0.4756, 0.8838], ["O", 0.5498, 0.3232, 0.592], ["Ti", 0.7908, 0.2711, 0.8178], ["O", 0.6881, 0.2939, 0.6685], ["O", 0.0425, 0.5772, 0.4966], ["O", 0.1223, 0.8535, 0.6016], ["O", 0.7615, 0.4527, 0.81], ["O", 0.7228, 0.2356, 0.5177], ["Ti", 0.1409, 0.1923, 0.6307], ["O", 0.3567, 0.3757, 0.643], ["Ti", 0.8889, 0.9929, 0.8449], ["O", 0.31, 0.6725, 0.788], ["O", 0.1688, 0.9607, 0.9436], ["O", 0.6179, 0.6301, 0.4783], ["O", 0.016, 0.0356, 0.7644], ["Ti", 0.2985, 0.496, 0.7976], ["Ti", 0.9864, 0.9346, 0.6269], ["O", 0.3075, 0.3347, 0.8222], ["O", 0.7766, 0.5084, 0.672], ["Ti", 0.3388, 0.7884, 0.732], ["O", 0.9017, 0.7965, 0.6055], ["O", 0.8147, 0.9889, 0.6289], ["O", 0.3015, 0.071, 0.7284], ["Ti", 0.1222, 0.3163, 0.8239], ["O", 0.8907, 0.3582, 0.9864], ["O", 0.5462, 0.6973, 0.8353], ["O", 0.9388, 0.5199, 0.8766], ["Ti", 0.609, 0.5485, 0.8076], ["O", 0.4731, 0.1032, 0.7982], ["O", 0.81, 0.9366, 0.8928], ["Y", 0.985, 0.8193, 0.7502], ["O", 0.4754, 0.4915, 0.5173], ["O", 0.374, 0.8674, 0.9818], ["O", 0.2923, 0.4298, 0.7375], ["Ti", 0.3838, 0.7041, 0.8419], ["O", 0.1567, 0.2113, 0.7706], ["Ti", 0.8944, 0.6198, 0.6414], ["O", 0.8871, 0.388, 0.4801], ["O", 0.4911, 0.3182, 0.9567], ["Y", 0.6545, 0.8036, 0.8919], ["O", 0.5664, 0.7484, 0.9526], ["Y", 0.6045, 0.6443, 0.6797], ["Y", 0.3707, 0.2393, 0.7597], ["Ti", 0.6752, 0.1973, 0.7175], ["O", 0.6649, 0.2629, 0.7709], ["O", 0.6247, 0.8421, 0.5672], ["O", 0.7302, 0.471, 0.5579], ["O", 0.1168, 0.6207, 0.9765], ["Y", 0.9603, 0.0055, 0.9449], ["O", 0.0906, 0.7032, 0.8741], ["Ti", 0.7373, 0.845, 0.6134], ["O", 0.3709, 0.9058, 0.5774], ["O", 0.4141, 0.1638, 0.885], ["O", 0.0141, 0.0472, 0.8763], ["O", 0.8958, 0.3382, 0.7228], ["Ti", 0.9932, 0.1958, 0.7406], ["O", 0.0518, 0.078, 0.6001], ["Ti", 0.1307, 0.4987, 0.6132], ["O", 0.8453, 0.29, 0.6068], ["Y", 0.1326, 0.5192, 0.8972], ["O", 0.5235, 0.4631, 0.6863], ["O", 0.9638, 0.8123, 0.9615], ["O", 0.9669, 0.924, 0.6859], ["O", 0.6252, 0.1295, 0.9878], ["O", 0.3703, 0.8936, 0.4772], ["O", 0.1241, 0.3224, 0.8809], ["Ti", 0.3481, 0.5026, 0.6873], ["O", 0.0037, 0.9356, 0.5137], ["Ti", 0.5189, 0.328, 0.6538], ["O", 0.7339, 0.6681, 0.618], ["O", 0.3318, 0.8457, 0.6736], ["Ti", 0.4177, 0.0394, 0.8505], ["O", 0.6767, 0.8403, 0.67], ["O", 0.0704, 0.2032, 0.686], ["O", 0.1846, 0.8594, 0.7526], ["Ti", 0.7149, 0.3205, 0.5701], ["O", 0.1994, 0.7832, 0.5208], ["O", 0.7453, 0.5065, 0.9432], ["Y", 0.6181, 0.6284, 0.558], ["O", 0.2179, 0.5795, 0.659], ["O", 0.489, 0.2135, 0.6981], ["Ti", 0.7858, 0.9656, 0.6972], ["Ti", 0.517, 0.9701, 0.5655], ["O", 0.954, 0.2729, 0.8023], ["O", 0.1521, 0.3346, 0.5993], ["Ti", 0.8567, 0.3621, 0.6617], ["Y", 0.307, 0.7296, 0.6105], ["O", 0.4109, 0.6474, 0.7079], ["O", 0.248, 0.5488, 0.5748], ["O", 0.7772, 0.0957, 0.8171], ["O", 0.5275, 0.0422, 0.509], ["O", 0.2756, 0.457, 0.9452], ["Y", 0.1526, 0.8917, 0.8738], ["O", 0.7922, 0.8893, 0.7502], ["O", 0.297, 0.2609, 0.5162], ["O", 0.4614, 0.8655, 0.7536], ["O", 0.8329, 0.1246, 0.7143], ["O", 0.1349, 0.4793, 0.8129], ["Y", 0.1943, 0.9825, 0.5544], ["Y", 0.4195, 0.0236, 0.6701], ["O", 0.3285, 0.5558, 0.863], ["O", 0.1404, 0.0991, 0.4845], ["O", 0.3438, 0.8415, 0.869], ["O", 0.7752, 0.6694, 0.8625], ["O", 0.5609, 0.9466, 0.855], ["Y", 0.8454, 0.526, 0.7463], ["Ti", 0.9391, 0.6705, 0.8468], ["O", 0.953, 0.6443, 0.7874], ["O", 0.9862, 0.4639, 0.6522], ["O", 0.5475, 0.0529, 0.6131], ["O", 0.0391, 0.1677, 0.9722]]}, "structure_after_r2scan": {"lattice_angstrom": [[11.106, 0.0, 0.0], [0.0, 11.106, 0.0], [0.0, 0.0, 30.003]], "sites_fractional": [["Si", 0.0295, 0.009, 0.4652], ["Ge", 0.2374, 0.2282, 0.463], ["Si", 0.9841, 0.49, 0.4608], ["Ge", 0.26, 0.7806, 0.465], ["Si", 0.4816, 0.9846, 0.4603], ["Ge", 0.775, 0.2823, 0.4657], ["Si", 0.5183, 0.5258, 0.4655], ["Ge", 0.7459, 0.7308, 0.461], ["Si", 0.1201, 0.3716, 0.4188], ["Ge", 0.3815, 0.1268, 0.4147], ["Si", 0.1213, 0.8768, 0.414], ["Ge", 0.3736, 0.6272, 0.4206], ["Si", 0.6213, 0.3798, 0.42], ["Ge", 0.8827, 0.1257, 0.4228], ["Si", 0.6252, 0.8752, 0.4185], ["Ge", 0.879, 0.6198, 0.4117], ["Si", 0.0022, 0.2476, 0.3716], ["Ge", 0.2486, 0.0019, 0.3691], ["Si", 0.0024, 0.75, 0.3691], ["Ge", 0.2462, 0.4993, 0.3726], ["Si", 0.5058, 0.2537, 0.3709], ["Ge", 0.7503, 0.0029, 0.373], ["Si", 0.5021, 0.7498, 0.3719], ["Ge", 0.7426, 0.498, 0.3692], ["Si", 0.1223, 0.125, 0.3239], ["Ge", 0.3778, 0.375, 0.3239], ["Si", 0.1223, 0.625, 0.3239], ["Ge", 0.3778, 0.875, 0.3239], ["Si", 0.6223, 0.125, 0.3239], ["Ge", 0.8778, 0.375, 0.3239], ["Si", 0.6223, 0.625, 0.3239], ["Ge", 0.8778, 0.875, 0.3239], ["Si", 0.0027, 0.0, 0.2776], ["Ge", 0.2472, 0.25, 0.2776], ["Si", 0.0027, 0.5, 0.2776], ["Ge", 0.2472, 0.75, 0.2776], ["Si", 0.5027, 0.0, 0.2776], ["Ge", 0.7472, 0.25, 0.2776], ["Si", 0.5027, 0.5, 0.2776], ["Ge", 0.7472, 0.75, 0.2776], ["Si", 0.1223, 0.375, 0.2314], ["Ge", 0.3778, 0.125, 0.2314], ["Si", 0.1223, 0.875, 0.2314], ["Ge", 0.3778, 0.625, 0.2314], ["Si", 0.6223, 0.375, 0.2314], ["Ge", 0.8778, 0.125, 0.2314], ["Si", 0.6223, 0.875, 0.2314], ["Ge", 0.8778, 0.625, 0.2314], ["Si", 0.0027, 0.25, 0.1851], ["Ge", 0.2472, 0.0, 0.1851], ["Si", 0.0027, 0.75, 0.1851], ["Ge", 0.2472, 0.5, 0.1851], ["Si", 0.5027, 0.25, 0.1851], ["Ge", 0.7472, 0.0, 0.1851], ["Si", 0.5027, 0.75, 0.1851], ["Ge", 0.7472, 0.5, 0.1851], ["Si", 0.1223, 0.125, 0.1388], ["Ge", 0.3778, 0.375, 0.1388], ["Si", 0.1223, 0.625, 0.1388], ["Ge", 0.3778, 0.875, 0.1388], ["Si", 0.6223, 0.125, 0.1388], ["Ge", 0.8778, 0.375, 0.1388], ["Si", 0.6223, 0.625, 0.1388], ["Ge", 0.8778, 0.875, 0.1388], ["Si", 0.0062, 0.9939, 0.0929], ["Ge", 0.2491, 0.2487, 0.0901], ["Si", 0.0005, 0.5039, 0.0926], ["Ge", 0.2546, 0.7437, 0.0922], ["Si", 0.4927, 0.0091, 0.0912], ["Ge", 0.739, 0.2553, 0.095], ["Si", 0.5021, 0.5024, 0.0901], ["Ge", 0.7479, 0.7482, 0.0907], ["Si", 0.1233, 0.3815, 0.0474], ["Ge", 0.3724, 0.1281, 0.0371], ["Si", 0.1244, 0.8625, 0.0473], ["Ge", 0.3863, 0.6296, 0.0398], ["Si", 0.6225, 0.374, 0.0448], ["Ge", 0.8821, 0.1322, 0.0531], ["Si", 0.6116, 0.8748, 0.0484], ["Ge", 0.8804, 0.6243, 0.0426], ["Si", 0.9869, 0.2692, 0.0061], ["Ge", 0.2512, 0.9681, 0.9947], ["Si", 0.0237, 0.7292, 0.9978], ["Ge", 0.2337, 0.5153, 0.9969], ["Si", 0.5269, 0.2385, 0.9962], ["Ge", 0.7227, 0.0281, 0.0126], ["Si", 0.4845, 0.7838, 0.9943], ["Ge", 0.776, 0.4701, 0.9982], ["Y", 0.0028, 0.7394, 0.5363], ["O", 0.0104, 0.6112, 0.5925], ["Y", 0.6164, 0.992, 0.7818], ["O", 0.4816, 0.6508, 0.6115], ["O", 0.2683, 0.129, 0.6205], ["O", 0.945, 0.8652, 0.8268], ["O", 0.2371, 0.0327, 0.8228], ["O", 0.6642, 0.6163, 0.752], ["O", 0.6217, 0.0461, 0.7075], ["O", 0.5942, 0.4784, 0.8683], ["O", 0.7835, 0.3163, 0.8737], ["O", 0.8053, 0.7378, 0.5148], ["Ti", 0.1861, 0.0345, 0.7645], ["O", 0.471, 0.4763, 0.7893], ["O", 0.9209, 0.6917, 0.6942], ["Y", 0.4136, 0.371, 0.8924], ["Y", 0.3535, 0.3925, 0.5626], ["Ti", 0.7598, 0.4836, 0.8829], ["O", 0.5445, 0.3345, 0.5898], ["Ti", 0.79, 0.279, 0.8159], ["O", 0.6856, 0.3076, 0.6638], ["O", 0.043, 0.5823, 0.4947], ["O", 0.1202, 0.8624, 0.5993], ["O", 0.7557, 0.4543, 0.8066], ["O", 0.726, 0.2409, 0.5195], ["Ti", 0.1266, 0.2044, 0.6249], ["O", 0.3523, 0.3911, 0.6405], ["Ti", 0.8737, 0.9987, 0.8519], ["O", 0.3064, 0.6778, 0.7851], ["O", 0.1682, 0.9637, 0.9435], ["O", 0.6187, 0.6314, 0.4772], ["O", 0.0172, 0.0457, 0.7578], ["Ti", 0.2922, 0.5035, 0.7949], ["Ti", 0.9816, 0.9422, 0.6236], ["O", 0.3014, 0.3413, 0.8193], ["O", 0.7783, 0.5161, 0.6709], ["Ti", 0.3402, 0.802, 0.7303], ["O", 0.9007, 0.8018, 0.6032], ["O", 0.8103, 0.9952, 0.6244], ["O", 0.2986, 0.0822, 0.7243], ["Ti", 0.1201, 0.3231, 0.8223], ["O", 0.8884, 0.3593, 0.9845], ["O", 0.5372, 0.6989, 0.8345], ["O", 0.9341, 0.5306, 0.8744], ["Ti", 0.6028, 0.5513, 0.8058], ["O", 0.4625, 0.1146, 0.7961], ["O", 0.7971, 0.9433, 0.9004], ["Y", 0.9769, 0.8343, 0.7488], ["O", 0.4728, 0.4958, 0.5155], ["O", 0.3731, 0.8694, 0.98], ["O", 0.2879, 0.4429, 0.7348], ["Ti", 0.3762, 0.7119, 0.8392], ["O", 0.1529, 0.2249, 0.765], ["Ti", 0.8931, 0.6272, 0.6411], ["O", 0.8862, 0.3936, 0.4797], ["O", 0.4875, 0.3153, 0.9544], ["Y", 0.6424, 0.8086, 0.8902], ["O", 0.5616, 0.7498, 0.9513], ["Y", 0.604, 0.6535, 0.6782], ["Y", 0.3682, 0.2507, 0.7558], ["Ti", 0.6745, 0.2056, 0.7123], ["O", 0.6634, 0.2517, 0.7688], ["O", 0.6193, 0.8455, 0.5652], ["O", 0.7309, 0.4726, 0.5584], ["O", 0.1142, 0.6246, 0.9752], ["Y", 0.9654, 0.0082, 0.9492], ["O", 0.0852, 0.7151, 0.8715], ["Ti", 0.7359, 0.8485, 0.6097], ["O", 0.3687, 0.9206, 0.5769], ["O", 0.4046, 0.1667, 0.8828], ["O", 0.0057, 0.0511, 0.8803], ["O", 0.8899, 0.3466, 0.7235], ["Ti", 0.9941, 0.2071, 0.7379], ["O", 0.0433, 0.0862, 0.5948], ["Ti", 0.13, 0.5102, 0.6116], ["O", 0.8537, 0.2963, 0.6067], ["Y", 0.1281, 0.5306, 0.8952], ["O", 0.52, 0.4748, 0.6848], ["O", 0.9593, 0.814, 0.962], ["O", 0.9629, 0.9318, 0.6824], ["O", 0.6278, 0.1334, 0.9848], ["O", 0.3743, 0.8942, 0.4757], ["O", 0.1217, 0.3335, 0.8794], ["Ti", 0.3466, 0.5176, 0.685], ["O", 0.0034, 0.9383, 0.5111], ["Ti", 0.5147, 0.3412, 0.6512], ["O", 0.7328, 0.6727, 0.616], ["O", 0.3364, 0.8587, 0.6717], ["Ti", 0.41, 0.0441, 0.8475], ["O", 0.6747, 0.8471, 0.6664], ["O", 0.0566, 0.2201, 0.6801], ["O", 0.1821, 0.8687, 0.751], ["Ti", 0.7149, 0.3237, 0.572], ["O", 0.203, 0.7883, 0.5201], ["O", 0.7426, 0.5089, 0.9424], ["Y", 0.6162, 0.629, 0.5569], ["O", 0.217, 0.5961, 0.6569], ["O", 0.4846, 0.2242, 0.694], ["Ti", 0.7793, 0.9747, 0.6924], ["Ti", 0.5165, 0.9778, 0.5625], ["O", 0.9534, 0.2753, 0.8014], ["O", 0.1462, 0.3472, 0.5949], ["Ti", 0.862, 0.3684, 0.6609], ["Y", 0.3058, 0.7403, 0.6081], ["O", 0.4118, 0.6607, 0.7062], ["O", 0.2459, 0.5602, 0.5729], ["O", 0.7757, 0.1007, 0.8195], ["O", 0.5311, 0.0463, 0.5057], ["O", 0.2724, 0.4648, 0.9431], ["Y", 0.1473, 0.9031, 0.8725], ["O", 0.7863, 0.9033, 0.7464], ["O", 0.294, 0.2606, 0.5155], ["O", 0.4589, 0.8761, 0.7555], ["O", 0.829, 0.1345, 0.7084], ["O", 0.1287, 0.4846, 0.8094], ["Y", 0.1908, 0.9926, 0.5522], ["Y", 0.4098, 0.0398, 0.6629], ["O", 0.3209, 0.5634, 0.8604], ["O", 0.1418, 0.0991, 0.4815], ["O", 0.3378, 0.8526, 0.8655], ["O", 0.7663, 0.6746, 0.8618], ["O", 0.557, 0.954, 0.8507], ["Y", 0.8434, 0.5371, 0.7448], ["Ti", 0.9311, 0.6823, 0.8458], ["O", 0.9469, 0.6581, 0.7867], ["O", 0.9884, 0.4749, 0.6535], ["O", 0.5475, 0.0664, 0.6086], ["O", 0.0427, 0.1727, 0.9731]]}, "definitions": "The barrier for holes is the channel's valence edge less the insulator's, and that for electrons is the insulator's conduction edge less the channel's. By our own rule, the glass's valence edge passes over one filled level for every 20 anions, which in oxides usually puts it 0.2 to 0.7 eV under the highest, and with nitrogen can put it further. Its conduction edge passes over up to as many empty levels that are spread over fewer than ten atoms.", "run_times": ["r²SCAN and HSE06 on the channel's crystal in our DFT code (8 atoms): 40 s on 16 vCPUs (AMD EPYC).", "melt, quench and vibrations of the glass with PET-MAD, 6 runs (98 atoms): 1,936 to 2,183 s each on 4 vCPUs (AMD EPYC).", "r²SCAN relaxation of the glass in our DFT code, 6 runs (98 atoms): 217 to 572 s each on 16 vCPUs (AMD EPYC, Intel Xeon).", "levels of the glass in our DFT code, once with HSE06 and twice with dielectric-dependent PBE0, 6 runs (98 atoms): 278 to 451 s each on 16 vCPUs (AMD EPYC).", "melt and quench of the insulator on the channel with PET-MAD, 10 runs (216 atoms): 794 to 1,405 s each on 16 vCPUs (AMD EPYC).", "r²SCAN relaxation of the stack in our DFT code, 10 runs (216 atoms): 167 to 406 s each on 16 vCPUs (AMD EPYC, Intel Xeon)."]}